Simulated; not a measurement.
{"formula": "C18H14Br4", "space_group": "P-1", "property": "Bader charges", "method": {"name": "r²SCAN+rVV10, with Bader's analysis of the density", "program": "our DFT code", "known_error": "In our tests on over 100 crystals, our DFT code's and VASP's mean charges of an element differed by 0.01 e in the median, and by about 0.3 e at most, in perchlorates, where our DFT code's match a calculation with all the electrons."}, "notes": ["Sites are numbered by element in the order of the structure's list, and are given only where an element's atoms differ by 0.05 e or more.", "A Bader charge is not an oxidation state: in a salt it's usually smaller, and in an alloy it also counts how the atoms share the space.", "Our own script averages the atoms' charges, and gives any maximum of the density on a bond between two like atoms of a non-metal or metalloid to those atoms.", "The remaining notes are on the crystal's structure and ground state.", "In a crystal of molecules, the gap in r²SCAN+rVV10 was typically 35 to 45% narrower than by G₀W₀ in our tests."], "structure": {"cell": {"a": 8.222, "b": 9.382, "c": 11.055, "alpha": 86.99, "beta": 85.08, "gamma": 77.71}, "sites": [["C", "2i", 0.0267, 0.0721, 0.2855], ["C", "2i", 0.0665, 0.774, 0.7105], ["C", "2i", 0.1204, 0.1937, 0.2992], ["C", "2i", 0.1382, 0.5172, 0.1751], ["C", "2i", 0.1595, 0.3205, 0.4899], ["C", "2i", 0.1499, 0.6604, 0.1917], ["C", "2i", 0.1807, 0.1937, 0.4244], ["C", "2i", 0.2146, 0.3134, 0.6058], ["C", "2i", 0.2447, 0.2444, 0.2043], ["C", "2i", 0.263, 0.062, 0.4754], ["C", "2i", 0.2567, 0.4008, 0.219], ["C", "2i", 0.2952, 0.1809, 0.6565], ["C", "2i", 0.2801, 0.6891, 0.2524], ["C", "2i", 0.3012, 0.1828, 0.0791], ["C", "2i", 0.3208, 0.0554, 0.5904], ["C", "2i", 0.3863, 0.4308, 0.28], ["C", "2i", 0.3983, 0.5738, 0.2969], ["C", "2i", 0.4088, 0.1347, 0.1804], ["H", "2i", 0.014, 0.0018, 0.3652], ["H", "2i", 0.0347, 0.02, 0.1997], ["H", "2i", 0.0374, 0.4964, 0.1263], ["H", "2i", 0.0571, 0.7493, 0.1563], ["H", "2i", 0.0983, 0.4242, 0.4507], ["H", "2i", 0.1935, 0.4116, 0.6574], ["H", "2i", 0.2809, 0.9627, 0.4257], ["H", "2i", 0.2904, 0.8009, 0.2637], ["H", "2i", 0.3361, 0.1764, 0.7475], ["H", "2i", 0.3841, 0.9513, 0.6278], ["H", "2i", 0.4125, 0.0246, 0.2167], ["H", "2i", 0.4785, 0.342, 0.3157], ["H", "2i", 0.5005, 0.5946, 0.3445], ["H", "2i", 0.4744, 0.8289, 0.8221], ["Br", "2i", 0.1631, 0.6941, 0.8594], ["Br", "2i", 0.2139, 0.7061, 0.5697], ["Br", "2i", 0.2126, 0.0382, 1.0013], ["Br", "2i", 0.3805, 0.3119, 0.9563]], "relaxed_in": "r²SCAN+rVV10", "starting_structure": "a measured one from the Crystallography Open Database"}, "values": {"mean_charges_e": {"C": -0.03, "H": 0.06, "Br": -0.06}, "charges_of_unlike_sites_e": {"C1": -0.06, "C2": -0.08, "C3": 0.03, "C4": -0.04, "C5": -0.03, "C6": -0.03, "C7": -0.02, "C8": -0.04, "C9": 0.03, "C10": -0.05, "C11": -0.01, "C12": -0.05, "C13": -0.04, "C14": -0.07, "C15": -0.04, "C16": -0.03, "C17": -0.05, "C18": -0.04, "H1": 0.09, "H2": 0.1, "H3": 0.07, "H4": 0.05, "H5": 0.06, "H6": 0.05, "H7": 0.04, "H8": 0.03, "H9": 0.06, "H10": 0.05, "H11": 0.07, "H12": 0.06, "H13": 0.06, "H14": 0.09}, "mean_basin_volumes_Å3": {"C": 10.2, "H": 6.5, "Br": 34.6}}, "ground_state": {"method": "r²SCAN+rVV10", "program": "our DFT code", "energy_above_hull_meV_per_atom": 226, "magnetic_order": "none"}, "notes_on_the_results": {"notes": ["The remaining notes are on the crystal's structure and ground state.", "Its volume ends 6% smaller than in the measured structure from which it began. The calculation leaves out thermal and zero-point expansion."]}, "run_times": {"this_property": ["Our DFT code, r²SCAN+rVV10 single point with Bader charges (72 atoms, 60 k-points): 78 s on 16 vCPUs (Intel Xeon)."]}}